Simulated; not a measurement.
{"formula": "Ca5Mg2", "space_group": "R-3m", "property": "relaxed structure and formation energy", "method": {"name": "r²SCAN", "program": "dft", "known_error": "On alloys and other crystals with few anions or none in our tests, it missed measured formation enthalpies by 0.05 eV per atom and volumes by 1.5% on average. Its competing phases and elements may have used any of our builds. Put on one zero, their energies agreed within 0.13 meV per atom in nine of ten, but about one magnetic run in fifty ended in another state."}, "notes": ["A learned potential took the relaxation's first steps, and DFT finished it. No distortion of lower symmetry was looked for, except any that an order of spins or orbitals brings, so the crystal may be unstable against one.", "The hull is built from a list of measured and predicted phases of these elements, in the same method. Most of those were relaxed by a learned potential and then loosely by DFT, which in a few left the potential's cell as it was.", "The states at the Fermi level are averaged over about 0.1 eV.", "A label such as Ca1 counts that element's sites, in the structure's order.", "The formation energy is relative to fcc Ca and hcp Mg.", "Our list of phases has no other structure of this formula, so none was compared."], "values": {"formation_energy_eV_per_atom": -0.016, "energy_above_hull_meV_per_atom": 40, "cohesive_energy_eV_per_atom": 1.99, "band_gap_eV": 0.0, "states_at_fermi_level_per_eV_per_atom": 0.89, "unenhanced_sommerfeld_coefficient_mJ_per_K2_per_mol_of_atoms": 2.1, "density_g_per_cm3": 1.64, "volume_Å3_per_atom": 36.08, "magnetic_order": "none", "dimensions_of_bonding": 3, "is_polar": false, "nearest_neighbours_Å": {"Ca–Mg": 3.39}, "neighbours": {"Ca1": "6 Mg at 3.66 Å and 8 Ca (2 at 3.70 and 6 at 3.99 Å)", "Ca2": "1 Mg at 3.39 Å and 7 Ca (3 at 3.55, 1 at 3.70 and 3 at 3.74 Å)", "Ca3": "4 Mg (3 at 3.47 and 1 at 3.48 Å) and 10 Ca at 3.74 to 4.31 Å", "Mg": "8 Ca at 3.39 to 3.66 Å"}, "lowest_mixture_of_other_formulas": [{"formula": "Ca", "share_of_atoms": 0.571}, {"formula": "CaMg2", "space_group": "P6_3/mmc", "share_of_atoms": 0.429, "formation_energy_eV_per_atom": -0.131, "structure_is_from": "the Materials Project"}], "energy_above_that_mixture_meV_per_atom": 40}, "structure": {"cell": {"a": 5.87, "c": 25.391}, "sites": [["Ca", "3a", 0, 0, 0], ["Ca", "6c", 0, 0, 0.1456], ["Ca", "6c", 0, 0, 0.4164], ["Mg", "6c", 0, 0, 0.2793]], "relaxed_in": "r²SCAN", "before_relaxation": {"source": "a calculated one from the Alexandria database", "space_group": "R-3m", "cell": {"a": 5.854, "c": 25.211}, "sites": [["Ca", "3a", 0, 0, 0], ["Ca", "6c", 0, 0, 0.1454], ["Ca", "6c", 0, 0, 0.417], ["Mg", "6c", 0, 0, 0.2792]]}}, "notes_on_the_results": {"notes": ["The relaxed crystal is itself among the listed phases, one from Alexandria.", "No lower state came from starting with parallel or opposed spins."]}, "run_times": {"relaxation_and_ground_state": ["The learned potential PET-MAD, first guess at the structure, which DFT may not use (7 atoms): 8 s on 4 vCPUs (AMD EPYC).", "r²SCAN single point, 9 runs (7 atoms): from 8 s (196 k-points, light settings) to 22 s (196 k-points, spin-polarised, light settings) on 4 vCPUs (AMD EPYC), summing to 2.3 min.", "r²SCAN relaxation, 2 runs (7 atoms): 8 s (392 k-points, 4 steps) and 11 s (196 k-points, 6 steps) on 16 vCPUs (AMD EPYC).", "r²SCAN single point with band energies (7 atoms, 196 k-points, bands at 98 k-points): 21 s on 4 vCPUs (AMD EPYC).", "Together these used 16 vCPU-minutes."]}}